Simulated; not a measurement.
{"formula": "MgSn2O5", "space_group": "Cmcm", "property": "point defect", "of": {"defect": "Fe on Sn's site"}, "method": {"name": "r²SCAN supercell at one k-point, searched from several starting structures in PBEsol, corrected for its size, and set against HSE06's band edges", "program": "VASP 6.6.1, with our DFT code for the band edges and the permittivity, and pydefect 0.10.1 for the correction", "known_error": "Twenty-nine levels of Ti to Cu, nearly all in tetrahedral semiconductors, were 0.2 eV from measured ones on average, but both in gaps of over 3.5 eV were 0.8 too high; formation energies were 0.5 eV off for Schottky and Frenkel pairs, nearly all in halides, and a like calculation of neutral oxygen vacancies was 0.8 eV off."}, "notes": ["Charges from +4 to −4 were calculated, in a supercell of 80 atoms whose images lie 10.2 Å apart. There, at one mean-value k-point, away from Γ, VASP relaxed 47 defect structures with PBEsol, and then, with r²SCAN, the best at each charge that the defect held. A relaxation stops, often at its first step in the second functional, once it is predicted to gain under 4 meV more in the first or 8 meV in the second, and that gain is counted. One that runs out of steps may have up to 50 meV left. The size correction (after Kumagai and Oba) uses a static permittivity of 8.1 to 10.8 by axis.", "The remaining notes are on the crystal's structure and ground state.", "The gap in r²SCAN is typically 20 to 30% too narrow, by our tests."], "caution": "Some of these results are doubtful; see the notes after them.", "values": {"host_band_gap_eV": 3.6, "stable_charges": [1, 0, -1], "further_charges_may_be_stable": true, "transition_levels": [{"charges": "+1/0", "above_valence_band_eV": 1.34, "below_conduction_band_eV": 2.26}, {"charges": "0/-1", "above_valence_band_eV": 2.13, "below_conduction_band_eV": 1.47}], "formation_energy_with_fermi_level_at_valence_band_top_eV": {"+1": -0.19, "0": 1.16, "-1": 3.28}, "formation_energy_with_fermi_level_in_mid_gap_eV": 1.16, "growth_for_these_energies": {"favours_the_defect": "most", "chemical_potentials_from_elements_at_0_K_eV": {"Fe": -2.64, "Sn": -3.41}, "in_equilibrium_with": ["the phases into which the crystal would decompose, in its place", "O₂ gas at 1000 K and 1 bar", "solid SnO₂ from the Materials Project", "solid Mg₂SnO₄ from Alexandria", "solid MgFe₂O₄ from the Materials Project"]}, "unpaired_electrons": {"+1": 3, "0": 4, "-1": 5}, "capture_of_a_carrier": {"charge_before": -1, "captures": "hole", "zero_phonon_line_eV": 2.13, "relaxation_energy_eV": 0.84, "mean_phonon_energy_meV": 60, "huang_rhys_factor": 13.9, "classical_barrier_to_nonradiative_capture_eV": 0.5, "emission_peak_if_radiative_eV": 1.29, "emission_width_at_300_K_eV": 0.58}}, "structure": {"cell": {"a": 3.941, "b": 10.319, "c": 10.214}, "sites": [["Mg", "4c", 0, 0.1877, 0.25], ["Sn", "8f", 0, 0.1356, 0.5666], ["O", "4c", 0, 0.7745, 0.25], ["O", "8f", 0, 0.0516, 0.1151], ["O", "8f", 0, 0.3059, 0.0642]], "relaxed_in": "r²SCAN", "starting_structure": "a calculated one from the Materials Project"}, "ground_state": {"method": "r²SCAN", "program": "our DFT code", "energy_above_hull_meV_per_atom": 57, "magnetic_order": "none"}, "notes_on_the_results": {"notes": ["Aligned by the mean electrostatic potential, HSE06's valence-band top lies 0.76 eV below r²SCAN's, and its conduction-band bottom 0.21 eV above r²SCAN's, whose gap is 2.62 eV with the supercell's settings. These values leave out spin–orbit coupling, which hardly changes the ground state's gap. Unless it is said below, a deep level stays put while those edges move, so its depth changes by that edge's shift.", "At a charge of −1, with five unpaired electrons and 85% of the atoms' spin on one Fe, it has 6 O at 1.90 to 2.31 Å, where Sn had 6 O at 1.99 to 2.21 Å. At a charge of 0, with four unpaired electrons and 87% of the atoms' spin on one Fe, it has 6 O at 1.81 to 2.16 Å, where Sn had 6 O at 1.99 to 2.21 Å. At a charge of +1, with three unpaired electrons and 88% of the atoms' spin on one Fe, it has 6 O at 1.77 to 1.99 Å, where Sn had 6 O at 1.99 to 2.21 Å.", "These energies put the crystal 57 meV per atom above its competing phases of other formulas, so it is taken as level with them, which narrows the chemical potentials' range or fixes them.", "At a charge of −1 the defect can capture a hole from the valence-band top, which frees 2.13 eV. The atoms then move, by 1.7 amu^½ Å in mass-weighted distance, and give 0.84 eV to phonons, so the emission peaks at 1.29 eV. Of that relaxation, 0.32 eV is the correction for the cell's size, mostly for the ions' polarisation beyond it. The motion and its forces are only those within the cell. By the forces that set off that motion, the phonons' mean energy is 60 meV, and so the Huang–Rhys factor is 14. That makes the band 0.53 eV wide at half its height in the cold, and 0.58 eV at 300 K. The two states' parabolas cross 0.50 eV up, which is the classical barrier to capture without light. Any error in HSE06's gap passes into these energies. Stiff modes rule the phonons' mean energy, so the Huang–Rhys factor is a lower bound. This isn't the light of a transition within Fe's own d or f shells, which wasn't calculated. The hole is taken from its band's edge, though by this method it first traps itself in this crystal, by 0.78 eV, which would lower the zero-phonon line by as much. In our tests in GaN, this method's emission peaks were 0.15 to 0.9 eV too low.", "Where Fe has a partly filled d or f shell, its levels are less sure, since r²SCAN misplaces such a shell. At a charge of +2 a state with four unpaired electrons lay lowest in PBEsol, but had some of its charge in a band. So the one that was kept, with no unpaired electrons, may be an excited state, and that charge more stable than it seems. At a charge of +3 a state with five unpaired electrons lay lowest in PBEsol, but had some of its charge in a band. So the one that was kept, with one unpaired electron, may be an excited state, and that charge more stable than it seems.", "With the Fermi level at the valence-band top, the formation energy is 2.08 eV at a charge of +4, 0.94 eV at +3, 1.14 eV at +2, 7.98 eV at −2 and 19.56 eV at −4. By these runs those charges are never stable, and in a larger cell the defect may not keep them.", "O₂ is taken as no richer than at 1000 K and 1 bar, and all else is at 0 K. With the Fermi level less than 0.19 eV above the valence-band top, or less than 0.32 eV below the conduction-band bottom, its energy is below zero, so it would form until it had pushed the Fermi level back. No growth is in equilibrium with so unstable a crystal. Its own atoms' chemical potentials are on average 0.06 eV higher than those that are used, and one element's may be many times that, which would shift the formation energies, but not the levels.", "Only the nearest neighbours are listed, so longer bonds may be left out. HSE06 often makes so wide a gap too narrow, by a few tenths of an eV or, in the widest, by over 2 eV, so levels may lie further from one edge or both than is given, and one just inside the true gap may be missed. The edges' error also passes into the formation energies of charged states, and of those with a shallow or localised carrier."]}, "run_times": {"this_property": ["Our DFT code, r²SCAN single point (16 atoms, 48 k-points): 13 s on 4 vCPUs (Intel Xeon Platinum 8488C).", "Our DFT code, HSE06 single point with band energies (16 atoms, 81 k-points, bands at 3 k-points): 86 s on 16 vCPUs (AMD EPYC).", "Our DFT code, r²SCAN single point with band energies (16 atoms, 96 k-points, bands at 4 k-points): 8 s on 4 vCPUs (Intel Xeon 6975P-C).", "Our DFT code, r²SCAN DFPT Γ-point phonons, permittivity and Born charges with their ground state (16 atoms, 80 k-points, further k-points of its own for the field's response): 88 s on 4 vCPUs (Intel Xeon 6975P-C).", "pydefect, finite-size charge corrections, 54 runs: 2 to 3 s each on 4 vCPUs (AMD EPYC), summing to 2.3 min.", "Its runs, timed or not, include those on the perfect crystal, and any on an element, but not those behind its hull of competing phases."]}}